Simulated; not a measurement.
{"property": "binding energies and charge levels of a defect pair", "host": "bixbyite Sc₂O₃", "formula": "Sc2O3", "space_group": "Ia-3", "defect": "Zr on a site of Sc next to Zr on a site of Sc", "symbol": "Zr_Sc–Zr_Sc", "method": "The defects' values and the gaps are calculated by DFT, and not measured. The main ones are the hybrid HSE06's, with PBE0's and r²SCAN's beside them where those were obtained. The program is the DFT code, a plane-wave PAW code, at 420 eV, with one mean-value k-point in each supercell. In every functional the cell is held at r²SCAN's lattice, and the host's sites and the distances between them are r²SCAN's. At each charge r²SCAN relaxed many starts in the small cell (sites, bonds made or broken, spins and random moves), and the best of those in the main cell. HSE06 then relaxed the best few at the charges that might be stable, with further starts where a carrier might settle on one atom. PBE0, whose gap is wider, relaxed HSE06's lowest states again. Charged cells have Kumagai and Oba's correction (Phys. Rev. B 89, 195205), by our own code, with the static permittivity. Band edges are the perfect crystal's in the same functional, a hybrid's from a coarse mesh plus r²SCAN's change to a fine one, and they aren't shifted to the measured gap. As a check of the size, r²SCAN's lowest structures were relaxed again in the large cell. There is no spin–orbit coupling, dispersion term or vibrational energy. Each run's spin is collinear and fixed. Open shells with no net spin were tried only on dangling bonds in a covalent crystal, or where some moments had turned over by themselves. Holes on separate anions were mostly tried only with parallel spins, so their net spin is undecided.", "known_error": "Against 60 measured levels of pairs, most of them in Si and none a deep one in an oxide, this method's HSE06 missed by 0.09 eV on average and by at most 0.42, so close levels or spins may be in the wrong order, and 14 of the 60 came out metastable or at or beyond a band's edge. Against 18 measured binding energies HSE06 missed by 0.21 eV on average and by at most 0.74, nearly always binding too strongly. Other functionals' values weren't checked against measurements. Levels in wide-gap oxides and nitrides are probably less sure, since they move with the share of exact exchange. The large cell moved about 95% of r²SCAN's levels and bindings by 0.09 eV or less, though it tends to move a layered host's further. Searching 61 defects again, with three times the random moves, found a lower state in HSE06 for 5 of them, by 0.2 to 0.5 eV, and at 7 of 183 stable charges.", "definitions": "The two parts are nearest neighbours of their kinds of site, and an interstitial lies beside its partner or on an atom beside it. A binding energy is the separate parts' energy less the pair's, so it's positive where they attract. At a fixed charge the parts share it in the cheapest way that their counted states allow, which may leave a hole (h⁺) or an electron (e⁻) to the crystal. At a given Fermi level each has its own stable charge, and electrons come and go at that level. A neutral defect is the lowest of its neutral state and its charged ones with their carriers given to the crystal, at the band's edge or self-trapped. Each charge has the lowest sites, shape and spin that were found for it, so a level may join states on unlike sites. Levels are thermodynamic. Stable charges, structures and unlabelled values are HSE06's. A level at or just beyond an edge is of a localised state, and may lie inside the real gap, above all where HSE06's is too narrow. Another functional's values are for the same charges, from its own valence band, and may lie outside its own gap. They're left out where no such state was obtained in it, or its lowest isn't counted. A state isn't counted if a carrier has over 30% of its weight spread on the far half of the atoms, so shallow, hydrogen-like levels are missing, and such a donor or acceptor shows as charged across the gap. Nor is one in which the host breaks down at an extreme charge, by joining its anions with more holes than the parts bring or by further atoms leaving their sites, though most that have a milder charge's shape do count, as do most pairs with v_O at +2. Such states weren't searched in full. A state's energy is its cell's less the perfect cell's, with its electrons exchanged at the valence band's top and no reservoir for its atoms. Its nearest atoms are in Å from its middle. An atom's moment is the spin in its share of the cell, which can be a neighbour's dangling bond's. A small v is a vacancy.", "band_gap_eV": {"HSE06": 5.7, "PBE0": 6.45, "r2SCAN": 4.44}, "binding_energies": {"at_fixed_charge": [{"reaction": "Zr_Sc(+1) + Zr_Sc(+1) → Zr_Sc–Zr_Sc(+2)", "binding_eV": {"HSE06": -0.27, "PBE0": -0.27, "r2SCAN": -0.26, "r2SCAN_in_the_large_cell": -0.25}}, {"reaction": "Zr_Sc(-1) + Zr_Sc(+1) → Zr_Sc–Zr_Sc(0)", "binding_eV": {"HSE06": 0.69, "PBE0": 0.69, "r2SCAN": 0.64, "r2SCAN_in_the_large_cell": 0.65}}, {"reaction": "Zr_Sc(-1) + Zr_Sc(0) → Zr_Sc–Zr_Sc(-1)", "binding_eV": {"HSE06": 0.42, "PBE0": 0.41, "r2SCAN": 0.41, "r2SCAN_in_the_large_cell": 0.4}}, {"reaction": "Zr_Sc(-1) + Zr_Sc(-1) → Zr_Sc–Zr_Sc(-2)", "binding_eV": {"HSE06": 0.0, "PBE0": -0.01, "r2SCAN": 0.06, "r2SCAN_in_the_large_cell": 0.02}}], "by_fermi_level_in_HSE06": [{"fermi_level": "the host's own trapped hole's", "reaction": "Zr_Sc(+1) + Zr_Sc(+1) → Zr_Sc–Zr_Sc(+2)", "binding_eV": {"HSE06": -0.27}}, {"fermi_level": "mid-gap", "reaction": "Zr_Sc(+1) + Zr_Sc(+1) → Zr_Sc–Zr_Sc(+2)", "binding_eV": {"HSE06": -0.27}}, {"fermi_level": "the conduction band's bottom", "reaction": "Zr_Sc(-1) + Zr_Sc(-1) → Zr_Sc–Zr_Sc(-2)", "binding_eV": {"HSE06": 0.0}}], "between_neutral_defects_in_HSE06": {"binding_eV": {"HSE06": 0.74}, "with_their_carriers_in_the_crystal": []}, "further_apart_in_r2SCAN": {"charge": 2, "about": "Some pairings beyond nearest neighbours, on the nearest pair's kinds of site, each relaxed once at its spin, with no search. A negative energy means that it's bound more strongly.", "pairings": [{"sites_apart_Å": 4.92, "energy_above_the_nearest_pair_eV": {"r2SCAN": -0.1}}, {"sites_apart_Å": 4.97, "energy_above_the_nearest_pair_eV": {"r2SCAN": -0.11}}, {"sites_apart_Å": 4.97, "energy_above_the_nearest_pair_eV": {"r2SCAN": -0.1}}]}}, "stable_charges_in_HSE06": [2, 0, -1, -2], "charge_transition_levels": [{"transition": "(+2/0)", "above_valence_band_eV": {"HSE06": 4.73, "PBE0": 5.12, "r2SCAN": 3.93, "r2SCAN_in_the_large_cell": 3.92}, "below_conduction_band_in_HSE06_eV": 0.96}, {"transition": "(0/-1)", "above_valence_band_eV": {"HSE06": 5.51, "PBE0": 5.9, "r2SCAN": 4.62, "r2SCAN_in_the_large_cell": 4.62}, "below_conduction_band_in_HSE06_eV": 0.19}, {"transition": "(-1/-2)", "above_valence_band_eV": {"HSE06": 5.6, "PBE0": 6.0, "r2SCAN": 4.73, "r2SCAN_in_the_large_cell": 4.76}, "below_conduction_band_in_HSE06_eV": 0.1}], "levels_of_metastable_charges_between": [{"transition": "(+2/+1)", "above_valence_band_eV": {"HSE06": 4.77, "PBE0": 5.15, "r2SCAN": 3.95, "r2SCAN_in_the_large_cell": 3.94}, "below_conduction_band_in_HSE06_eV": 0.93}, {"transition": "(+1/0)", "above_valence_band_eV": {"HSE06": 4.7, "PBE0": 5.09, "r2SCAN": 3.92, "r2SCAN_in_the_large_cell": 3.91}, "below_conduction_band_in_HSE06_eV": 0.99}], "parts_alone": {"Zr_Sc": {"stable_charges_in_HSE06": [1, -1], "charge_transition_levels": [{"transition": "(+1/-1)", "above_valence_band_eV": {"HSE06": 5.21, "PBE0": 5.6, "r2SCAN": 4.38, "r2SCAN_in_the_large_cell": 4.37}, "below_conduction_band_in_HSE06_eV": 0.48}], "levels_of_metastable_charges_between": [{"transition": "(+1/0)", "above_valence_band_eV": {"HSE06": 5.24, "PBE0": 5.62, "r2SCAN": 4.38, "r2SCAN_in_the_large_cell": 4.37}, "below_conduction_band_in_HSE06_eV": 0.46}, {"transition": "(0/-1)", "above_valence_band_eV": {"HSE06": 5.19, "PBE0": 5.57, "r2SCAN": 4.38, "r2SCAN_in_the_large_cell": 4.37}, "below_conduction_band_in_HSE06_eV": 0.51}]}}, "states": [{"method": "HSE06", "charge": 2, "stable_for_fermi_levels_eV": [0.0, 4.73], "net_spin_μB": 0, "structure": "One Zr lies on a 6-fold site of Sc, with 6 O at 2.06 to 2.14 Å. One Zr lies on a 6-fold site of Sc, with 6 O at 2.06 to 2.13 Å. Those two atoms are 3.80 Å apart.", "energy_eV": {"HSE06": -4106.466}, "of_which_Kumagai_Oba_correction_eV": 0.62, "nearest_atoms": ["Zr -1.43 -1.24 0.19", "Zr 1.43 1.24 -0.19", "O 2.68 2.72 -0.88", "O 0.11 -2.14 1.23", "O 2.33 0.17 1.33", "O 0.49 2.29 1.33", "O -2.10 -2.50 -1.32", "O -2.10 0.04 1.67", "O 0.13 -0.28 -0.87", "O -2.56 -2.62 1.33", "O 2.79 0.07 -1.33", "O 0.03 2.38 -1.33", "O -2.54 0.15 -0.99"], "next_state_found": {"method": "HSE06", "higher_by_eV": {"HSE06": 0.05}, "net_spin_μB": 0, "structure": "One Zr lies on a 6-fold site of Sc, with 6 O at 2.05 to 2.18 Å. One Zr lies on a 6-fold site of Sc, with 6 O at 2.04 to 2.18 Å. Those two atoms are 3.33 Å apart."}}, {"method": "HSE06", "charge": 1, "stable_for_fermi_levels_eV": null, "net_spin_μB": 1, "structure": "One Zr lies on a 6-fold site of Sc, with 6 O at 2.07 to 2.19 Å. One Zr lies on a 6-fold site of Sc, with 6 O at 2.07 to 2.18 Å. Those two atoms are 3.55 Å apart. Its largest moments, in μB, are 0.23 on Zr and 0.22 on Zr.", "energy_eV": {"HSE06": -4101.701}, "of_which_Kumagai_Oba_correction_eV": 0.216}, {"method": "HSE06", "charge": 0, "stable_for_fermi_levels_eV": [4.73, 5.51], "net_spin_μB": 0, "structure": "One Zr lies on a 6-fold site of Sc, with 6 O at 2.08 to 2.33 Å. One Zr lies on a 6-fold site of Sc, with 6 O at 2.07 to 2.35 Å. Those two atoms are 3.35 Å apart.", "energy_eV": {"HSE06": -4096.998}, "of_which_Kumagai_Oba_correction_eV": 0, "nearest_atoms": ["Zr -1.28 -1.07 0.20", "Zr 1.28 1.07 -0.20", "O 2.46 0.17 1.23", "O 0.63 2.44 1.22", "O 0.17 -2.25 1.11", "O -2.22 0.06 1.68", "O 0.16 -0.43 -1.18", "O 0.05 2.33 -1.43", "O -2.49 0.17 -1.06", "O -2.49 -2.59 1.25", "O 2.80 0.04 -1.43", "O -2.05 -2.51 -1.45", "O 2.74 2.74 -0.98"], "next_state_found": {"method": "HSE06", "higher_by_eV": {"HSE06": 0.13}, "net_spin_μB": 0, "structure": "One Zr lies on a 6-fold site of Sc, with 6 O at 2.09 to 2.22 Å. One Zr lies on a 6-fold site of Sc, with 6 O at 2.07 to 2.32 Å. Those two atoms are 3.37 Å apart."}}, {"method": "HSE06", "charge": -1, "stable_for_fermi_levels_eV": [5.51, 5.6], "net_spin_μB": 1, "structure": "One Zr lies 0.31 Å from a 6-fold site of Sc, with 6 O at 2.06 to 2.43 Å. One Zr lies 0.34 Å from a 6-fold site of Sc, with 6 O at 2.05 to 2.50 Å. Those two atoms are 3.20 Å apart. Its largest moments, in μB, are 0.24 on Zr and 0.18 on Zr.", "energy_eV": {"HSE06": -4091.492}, "of_which_Kumagai_Oba_correction_eV": -0.025, "nearest_atoms": ["Zr -1.22 -1.02 0.19", "Zr 1.22 1.02 -0.19", "O 0.65 2.43 1.19", "O 0.16 -0.50 -1.24", "O 2.53 0.17 1.20", "O 0.18 -2.32 1.08", "O -2.22 0.06 1.69", "O -2.53 0.14 -1.12", "O 0.09 2.35 -1.51", "O -2.48 -2.59 1.21", "O 2.80 0.03 -1.47", "O -2.05 -2.55 -1.51", "O 2.79 2.77 -1.05"], "next_state_found": {"method": "HSE06", "higher_by_eV": {"HSE06": 0.08}, "net_spin_μB": 1, "structure": "One Zr lies 0.33 Å from a 6-fold site of Sc, with 6 O at 2.13 to 2.32 Å. One Zr lies 0.31 Å from a 6-fold site of Sc, with 6 O at 2.07 to 2.45 Å. Those two atoms are 3.18 Å apart. Its largest moments, in μB, are 0.24 on Zr and 0.21 on Zr."}}, {"method": "HSE06", "charge": -2, "stable_for_fermi_levels_eV": [5.6, 5.7], "net_spin_μB": 0, "structure": "One Zr lies 0.35 Å from a 6-fold site of Sc, with 6 O at 2.04 to 2.52 Å. One Zr lies 0.39 Å from a 6-fold site of Sc, with 6 O at 2.03 to 2.59 Å. Those two atoms are 3.11 Å apart.", "energy_eV": {"HSE06": -4085.894}, "of_which_Kumagai_Oba_correction_eV": 0.136, "nearest_atoms": ["Zr -1.19 -0.99 0.19", "Zr 1.19 0.99 -0.19", "O 0.70 2.42 1.17", "O 0.17 -0.56 -1.27", "O -2.20 0.06 1.72", "O 2.56 0.16 1.18", "O 0.18 -2.35 1.08", "O 0.19 2.36 -1.61", "O -2.62 0.04 -1.14", "O 2.81 0.01 -1.48", "O -2.47 -2.60 1.21", "O -2.04 -2.60 -1.54", "O 2.84 2.78 -1.08"], "next_state_found": {"method": "HSE06", "higher_by_eV": {"HSE06": 0.03}, "net_spin_μB": 0, "structure": "One Zr lies on a 6-fold site of Sc, with 6 O at 2.08 to 2.38 Å. One Zr lies 0.31 Å from a 6-fold site of Sc, with 6 O at 2.06 to 2.45 Å. Those two atoms are 3.50 Å apart."}}, {"method": "HSE06", "charge": -3, "stable_for_fermi_levels_eV": null, "net_spin_μB": 1, "structure": "One Zr lies 0.39 Å from a 6-fold site of Sc, with 6 O at 2.04 to 2.59 Å. One Zr lies on a 6-fold site of Sc, with 6 O at 2.08 to 2.41 Å. Those two atoms are 3.57 Å apart. Its largest moments, in μB, are 0.34 on Zr.", "energy_eV": {"HSE06": -4079.885}, "of_which_Kumagai_Oba_correction_eV": 0.426}, {"method": "HSE06", "charge": -4, "stable_for_fermi_levels_eV": null, "net_spin_μB": 0, "structure": "One Zr lies 0.32 Å from a 6-fold site of Sc, with 6 O at 2.08 to 2.27 Å. One Zr lies 0.39 Å from a 6-fold site of Sc, with 6 O at 2.06 to 2.59 Å. Those two atoms are 4.02 Å apart.", "energy_eV": {"HSE06": -4073.838}, "of_which_Kumagai_Oba_correction_eV": 0.882}], "search": {"charges_tried": [-6, -5, -4, -3, -2, -1, 0, 1, 2], "r2SCAN_relaxations_in_the_small_cell": 408, "r2SCAN_relaxations_in_the_main_cell": 41, "HSE06_relaxations": 19}, "host_crystal": {"lattice": "relaxed in r²SCAN", "primitive_cell_Å": ["4.9176 4.9176 4.9176", "4.9176 -4.9176 -4.9176", "-4.9176 4.9176 -4.9176"], "atoms_Å": ["Sc 0.0000 0.0000 0.0000", "Sc 0.0000 4.9176 0.0000", "Sc 0.0000 0.0000 -4.9176", "Sc 4.9176 0.0000 0.0000", "Sc -2.1054 4.9176 -2.4588", "Sc 7.0231 0.0000 -2.4588", "Sc 2.1054 0.0000 -2.4588", "Sc 2.8122 4.9176 -2.4588", "Sc 2.4588 2.8122 0.0000", "Sc 2.4588 2.1054 -4.9176", "Sc 7.3764 2.1054 0.0000", "Sc -2.4588 2.8122 -4.9176", "Sc 0.0000 2.4588 -7.0231", "Sc 4.9176 2.4588 2.1054", "Sc 4.9176 2.4588 -2.8122", "Sc 0.0000 2.4588 -2.1054", "O 0.9392 1.3915 -3.6275", "O 3.9784 3.5261 -1.2901", "O -0.9392 3.5261 -3.6275", "O 5.8568 1.3915 -1.2901", "O 0.9392 8.4438 -1.2901", "O 3.9784 -3.5261 -3.6275", "O -0.9392 6.3091 -1.2901", "O 5.8568 -1.3915 -3.6275", "O 1.2901 5.8568 -3.5261", "O 3.6275 -0.9392 -1.3915", "O 1.2901 3.9784 -1.3915", "O 3.6275 0.9392 -3.5261", "O 3.6275 5.8568 3.5261", "O 1.2901 -0.9392 -8.4438", "O 3.6275 3.9784 1.3915", "O 1.2901 0.9392 -6.3091", "O 1.3915 6.2077 0.9392", "O 3.5261 -1.2901 -5.8568", "O 3.5261 6.2077 -0.9392", "O 1.3915 -1.2901 -3.9784", "O 3.5261 3.6275 -3.9784", "O 1.3915 1.2901 -0.9392", "O 1.3915 3.6275 -5.8568", "O 3.5261 1.2901 0.9392"], "static_permittivity_in_r2SCAN_xx_yy_zz": [15.6, 15.6, 15.6], "supercells": {"small": {"atoms": 80, "nearest_image_Å": 9.8}, "main": {"atoms": 160, "nearest_image_Å": 13.9, "matrix": [[1, 2, 1], [-2, -1, -1], [-1, 0, 1]], "k_point": [-0.02, -0.23, 0.5]}, "large": {"atoms": 320, "nearest_image_Å": 17}}}, "notes_on_the_results": {"notes_with_values_in_HSE06_unless_they_name_another_method": ["In HSE06 the host traps a hole by itself, 0.19 eV from the band's edge, so a further one that a defect holds no more than 0.05 eV deeper isn't counted."]}, "run_times": ["search of many r²SCAN relaxations, four at a time, in the small cell, 11 runs (80 atoms): 597 to 1,328 s each on 16 vCPUs (AMD EPYC).", "r²SCAN relaxation, in the main cell, 46 runs: 52 to 289 s each on 8 vCPUs (AMD EPYC, Intel Xeon).", "HSE06 band edges, in the primitive cell (40 atoms): 11 s on 32 vCPUs (AMD EPYC).", "r²SCAN band edges, in the primitive cell, 2 runs (40 atoms): 11 to 17 s each on 32 vCPUs (AMD EPYC).", "HSE06 relaxation, in the main cell, 20 runs: 6 to 22 s each on one H100.", "r²SCAN relaxation, in the large cell, 6 runs: 5 to 12 s each on one H100.", "PBE0 relaxation, in the main cell, 6 runs: 6 to 13 s each on one H100.", "PBE0 band edges, in the primitive cell (40 atoms): 13 s on 32 vCPUs (AMD EPYC)."]}